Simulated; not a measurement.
{"formula": "BiIn3S6", "space_group": "P2_1/m", "property": "lattice thermal conductivity", "of": {"temperature_K": 600}, "method": {"name": "the phonons' Boltzmann equation by relaxation times, with three-phonon and isotope scattering, and wave-like tunnelling between branches, on forces from r²SCAN+rVV10", "program": "The DFT code and phono3py 4.13, with our own scripts for the force constants", "known_error": "In our tests near 300 K, some in PBEsol, crystals that were too anharmonic for this method or had imaginary modes came out at 0.3 to 4 times the measured value."}, "notes": ["The crystal is taken as perfectly ordered, and any mixing of its elements on one kind of site, as in a solid solution, would usually lower the conductivity, and greatly if their masses differ widely.", "An element's sites are numbered in the order in which the structure lists them.", "Wavevectors q are in the reciprocal axes of the conventional cell.", "The vibrations are calculated without spin–orbit coupling, which can shift them with such heavy atoms.", "The remaining notes are on the crystal's structure and ground state.", "Without spin–orbit coupling, the gap in r²SCAN+rVV10 of a compound of Pb, Bi or Po can be far wider than the real one, as it is in PbTe and Bi₂Te₃.", "With spin–orbit coupling a gap in r²SCAN+rVV10 is usually too narrow, so it needn't be nearer the real one than the gap without."], "caution": "Some of these results are doubtful; see the notes after them.", "structure": {"cell": {"a": 10.711, "b": 3.869, "c": 12.47, "beta": 116.81}, "sites": [["Bi", "2e", 0.1004, 0.25, 0.4104], ["In", "2e", 0.2775, 0.25, 0.7884], ["In", "2e", 0.4703, 0.25, 0.3624], ["In", "2e", 0.8807, 0.25, 0.0341], ["S", "2e", 0.0267, 0.25, 0.763], ["S", "2e", 0.1518, 0.25, 0.1072], ["S", "2e", 0.4869, 0.25, 0.7484], ["S", "2e", 0.6606, 0.25, 0.5795], ["S", "2e", 0.664, 0.25, 0.0651], ["S", "2e", 0.8494, 0.25, 0.4053]], "relaxed_in": "r²SCAN+rVV10", "starting_structure": "a calculated one from the Alexandria database"}, "values": {"conductivity_W_per_m_K": null}, "ground_state": {"method": "r²SCAN+rVV10", "program": "dft", "energy_above_hull_meV_per_atom": 25, "magnetic_order": "none"}, "notes_on_the_results": {"notes": ["The conductivity isn't settled, since the fitted force constants give imaginary phonons, among them one of 8i cm⁻¹ at q = (0, 0, 1/2) (in the Brillouin zone of P2_1/m), with 64% of its kinetic energy on In (54% on In3), 22% on S (19% on S2) and 14% on Bi, which may be the fit's error or a real instability.", "With the imaginary modes simply left out, phono3py gives 0.56 W/(m K) at 600 K, as a mean over directions, with principal values from 0.33 to 0.76. That is by relaxation times and tunnelling, and without four-phonon scattering. It may be far off, and counts as no value. In our test in DFT, five real crystals with modes of up to 110i cm⁻¹ came out at 0.3 to 1.9 times their measured conductivities.", "In its harmonic spectrum, by frozen waves, a mode at Γ or on the zone's boundary is too soft, beside the calculation's noise, to be sure of its frequency or that it's real."]}, "run_times": {"this_property": ["Drawing of randomly displaced supercells: 2 s on 4 vCPUs (AMD EPYC).", "r²SCAN+rVV10 single point, 74 runs: from 13 s (60 atoms, 5 k-points) to 85 s (100 atoms, 12 k-points) on 16 vCPUs (AMD EPYC), summing to 34 min.", "r²SCAN DFPT permittivity and Born charges with their ground state (20 atoms, 40 k-points, further k-points of its own for the field's response): 84 s on 16 vCPUs (AMD EPYC).", "phono3py, harmonic phonons, after a fit of force constants to given forces (20 atoms, 325 q-points): 2.5 min on 16 vCPUs (Intel Xeon).", "phono3py, phonon Boltzmann transport by relaxation times with three-phonon scattering, after a fit of force constants to given forces (20 atoms, 325 q-points): 5.5 min on 16 vCPUs (AMD EPYC).", "Together these used 12 vCPU-hours."]}}